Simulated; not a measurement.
{"formula": "Sr2OBrCl", "space_group": "C2/m", "property": "relaxed structure and formation energy", "method": {"name": "r²SCAN+rVV10", "program": "dft"}, "notes": ["A learned potential took the relaxation's first steps, and DFT finished it. No distortion of lower symmetry was looked for, except any that an order of spins or orbitals brings, so the crystal may be unstable against one.", "The hull is built from a list of measured and predicted phases of these elements, in the same method. Most of those were relaxed by a learned potential and then loosely by DFT, which in a few left the potential's cell as it was.", "A label such as Sr1 counts that element's sites, in the structure's order.", "Our list of phases has no other structure of this formula, so none was compared.", "The gap in r²SCAN+rVV10 is typically 20 to 30% too narrow, by our tests."], "values": {"formation_energy_eV_per_atom": -2.794, "energy_above_hull_meV_per_atom": 71, "cohesive_energy_eV_per_atom": 4.7, "band_gap_eV": 3.98, "gap_is_direct": false, "least_direct_gap_eV": 4.02, "density_g_per_cm3": 3.83, "volume_Å3_per_atom": 26.55, "magnetic_order": "none", "dimensions_of_bonding": 3, "is_polar": false, "nearest_neighbours_Å": {"Sr–O": 2.24, "Sr–Cl": 2.87, "Sr–Br": 3.3}, "neighbours": {"Sr1": "1 O at 2.24 Å, 2 Cl at 2.87 Å and 4 Br (2 at 3.30 and 2 at 3.41 Å)", "Sr2": "3 O (2 at 2.41 and 1 at 2.42 Å), 2 Cl at 3.03 and 3.22 Å and 2 Br at 3.36 Å", "O": "4 Sr (1 at 2.24, 2 at 2.41 and 1 at 2.42 Å)", "Br": "6 Sr (2 at 3.30, 2 at 3.36 and 2 at 3.41 Å)", "Cl": "4 Sr (2 at 2.87, 1 at 3.03 and 1 at 3.22 Å)"}, "shortest_distances_of_other_pairs_Å": {"Sr–Sr": 3.6}, "lowest_mixture_of_other_formulas": [{"formula": "Sr4OBr6", "space_group": "P6_3mc", "share_of_atoms": 0.367, "formation_energy_eV_per_atom": -2.597, "structure_is_from": "the Materials Project"}, {"formula": "Sr4OCl6", "space_group": "P6_3mc", "share_of_atoms": 0.367, "formation_energy_eV_per_atom": -3.002, "structure_is_from": "the Materials Project"}, {"formula": "SrO", "space_group": "Fm-3m", "share_of_atoms": 0.267, "formation_energy_eV_per_atom": -3.043, "structure_is_from": "the Materials Project"}], "energy_above_that_mixture_meV_per_atom": 71}, "structure": {"cell": {"a": 15.252, "b": 4.113, "c": 10.916, "beta": 129.15}, "sites": [["Sr", "4i", 0.0183, 0, 0.3342], ["Sr", "4i", 0.318, 0, 0.9467], ["O", "4i", 0.1455, 0, 0.913], ["Br", "4i", 0.353, 0, 0.3614], ["Cl", "4i", 0.4125, 0, 0.7715]], "relaxed_in": "r²SCAN+rVV10", "before_relaxation": {"source": "a calculated one from the Alexandria database", "space_group": "C2/m", "cell": {"a": 15.616, "b": 4.165, "c": 11.005, "beta": 127.4}, "sites": [["Sr", "4i", 0.007, 0, 0.3206], ["Sr", "4i", 0.3152, 0, 0.9425], ["O", "4i", 0.1498, 0, 0.9197], ["Br", "4i", 0.3578, 0, 0.3679], ["Cl", "4i", 0.4208, 0, 0.7793]]}}, "notes_on_the_results": {"notes": ["Through its 1 O, 4 Br and 2 Cl, Sr1 shares faces with 4 Sr, edges with 5 Sr, and corners with 6 Sr. Through its 3 O, 2 Br and 2 Cl, Sr2 shares a face with 1 Sr, edges with 8 Sr, and corners with 6 Sr.", "The formation energy is relative to fcc Sr (ferromagnetic in r²SCAN+rVV10, unlike the real metal; the moments lower that metal by about 8 meV per Sr atom), O₂ molecules, solid Br₂ and Cl₂ molecules.", "No moments survive from a start with parallel spins.", "The band gap is indirect, from a point near k = (1, 0.4, −0.5) to Γ. The least direct gap lies at the zone-boundary point k = (1, 0, 0). Here k is in the reciprocal axes of the conventional cell."], "on_the_method": {"known_error": "On compounds with a large volume per atom in our tests, it missed measured formation enthalpies by 0.06 eV per atom and volumes by 1.7% on average. Its competing phases and elements may have used any of our builds. Put on one zero, their energies agreed within 0.13 meV per atom in nine of ten, but about one magnetic run in fifty ended in another state."}}, "run_times": {"relaxation_and_ground_state": ["The learned potential PET-MAD, first guess at the structure, which DFT may not use (10 atoms): 12 s on 4 vCPUs (Intel Xeon).", "r²SCAN+rVV10 single point (10 atoms, 40 k-points, spin-polarised): 24 s on 4 vCPUs (Intel Xeon).", "r²SCAN+rVV10 single point (10 atoms, 160 k-points): 9 s on 16 vCPUs (Intel Xeon).", "r²SCAN+rVV10 relaxation (10 atoms, 40 k-points, 6 steps): 8 s on 16 vCPUs (Intel Xeon).", "r²SCAN+rVV10 single point with band energies (10 atoms, 40 k-points, bands at 99 k-points): 9 s on 16 vCPUs (Intel Xeon).", "r²SCAN+rVV10 single point with band energies (10 atoms, 40 k-points, bands at 36 k-points): 24 s on 4 vCPUs (Intel Xeon).", "Together these used 11 vCPU-minutes."]}}